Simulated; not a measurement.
{"formula": "Cu9O2(SeO3)4Cl6", "space_group": "P1", "property": "magnetic ground state among collinear orders", "method": {"name": "r²SCAN+U (U = 3 eV on Cu)", "program": "dft", "known_error": "It can choose the wrong order, or give one to a crystal that really has none, and on three antiferromagnets of divalent Cu in our tests, r²SCAN with a U made the strongest coupling 1.3 to 1.9 times the measured one. Its competing phases and elements may have used any of our builds. Put on one zero, their energies agreed within 0.13 meV per atom in nine of ten, but about one magnetic run in fifty ended in another state."}, "notes": ["The moments are spins alone, and a site's is that within a sphere whose radius is about 0.4 of its atom's shortest bond.", "A label such as Cu1 counts that element's sites, in the structure's order.", "The crystal's structure is within 0.1 Å of space group P-1.", "In our tests on ten oxides and oxychlorides of divalent Cu, the gap in r²SCAN with a U missed measured ones by 0.4 eV on average, and was from 1.0 too narrow to 0.4 too wide.", "With a U, an order of the d orbitals can distort a crystal far more than it really does."], "caution": "Some of these results are doubtful; see the notes after them.", "structure": {"cell": {"a": 6.291, "b": 8.148, "c": 11.67, "alpha": 88.86, "beta": 75.31, "gamma": 67.31}, "sites": [["Cu", "1a", 0, 0, 0], ["Cu", "1a", 0.002, 0.9983, 0.5007], ["Cu", "1a", 0.059, 0.355, 0.5913], ["Cu", "1a", 0.1762, 0.9488, 0.7116], ["Cu", "1a", 0.4372, 0.3362, 0.7663], ["Cu", "1a", 0.5011, 0.0004, 0.5003], ["Cu", "1a", 0.5618, 0.6645, 0.2344], ["Cu", "1a", 0.8236, 0.0517, 0.288], ["Cu", "1a", 0.9448, 0.6457, 0.4092], ["Se", "1a", 0.121, 0.6424, 0.1391], ["Se", "1a", 0.2279, 0.2242, 0.3003], ["Se", "1a", 0.7719, 0.7762, 0.7005], ["Se", "1a", 0.8775, 0.3577, 0.8614], ["Cl", "1a", 0.2011, 0.755, 0.8582], ["Cl", "1a", 0.3817, 0.2498, 0.949], ["Cl", "1a", 0.4443, 0.7011, 0.4363], ["Cl", "1a", 0.5526, 0.3002, 0.5643], ["Cl", "1a", 0.6183, 0.7504, 0.0515], ["Cl", "1a", 0.7994, 0.2452, 0.1418], ["O", "1a", 0.0188, 0.8697, 0.136], ["O", "1a", 0.0775, 0.3838, 0.4181], ["O", "1a", 0.085, 0.0833, 0.3392], ["O", "1a", 0.1146, 0.3751, 0.7534], ["O", "1a", 0.1658, 0.0993, 0.5788], ["O", "1a", 0.284, 0.6105, 0.2397], ["O", "1a", 0.4793, 0.0997, 0.3419], ["O", "1a", 0.521, 0.8991, 0.6581], ["O", "1a", 0.7153, 0.3897, 0.7605], ["O", "1a", 0.8358, 0.9015, 0.4211], ["O", "1a", 0.884, 0.626, 0.2475], ["O", "1a", 0.9116, 0.9193, 0.6625], ["O", "1a", 0.9245, 0.6172, 0.5826], ["O", "1a", 0.9812, 0.1303, 0.864]], "relaxed_in": "r²SCAN+U (U = 3 eV on Cu)", "starting_structure": "a measured one from the Crystallography Open Database"}, "values": {"magnetic_order": "antiferromagnetic", "kind_of_order_is_decided_in_this_method": false, "net_moment_μB_per_formula_unit": 0.0, "list_of_orders": [{"order": "the ground state's order (spins opposed in 3/4 of the Cu–Cu pairs at 2.91 Å, none at 3.25 Å and half at 3.70 Å)", "energy_meV_per_magnetic_atom": -6.8}, {"order": "spins opposed in all of the Cu–Cu pairs at 2.91 Å, none at 3.25 Å and none at 3.70 Å", "energy_meV_per_magnetic_atom": -6.7}, {"order": "spins opposed in all of the Cu–Cu pairs at 2.91 Å, none at 3.25 Å and all at 3.70 Å", "energy_meV_per_magnetic_atom": -6.5}, {"order": "spins opposed in all of the Cu–Cu pairs at 2.91 Å, all at 3.25 Å and none at 3.70 Å", "energy_meV_per_magnetic_atom": -6.0}, {"order": "parallel spins", "energy_meV_per_magnetic_atom": 0}]}, "ground_state": {"method": "r²SCAN+U", "program": "dft", "energy_above_hull_meV_per_atom": 2}, "notes_on_the_results": {"notes": ["By their coarse meshes of k-points, the list's energies can be several meV off.", "The crystal's relaxation began in space group C2/m with 33 atoms in the primitive cell, and didn't keep that symmetry.", "The magnetic order is undecided, since the lowest states are too close to rank with confidence. One of them has a net moment of 5.0 μB per formula unit, and the values are for another. Spins are opposed in all of the Cu6–Cu8 pairs at 2.91 Å and in all of the Cu4–Cu6 pairs at 2.92 Å.", "This is the lowest state found from 71 collinear starts. The list's distances and energies, per Cu, are from rougher runs with fewer k-points, on the structure relaxed from parallel spins. With the two compared states relaxed and with the full k-points, this state lies 10.8 meV per Cu below parallel spins. In rougher runs, whose k-points may differ, another magnetic order lies only 1.5 meV per Cu above the one that is given, and has a gap in r²SCAN+U that is about 0.3 eV narrower. The list leaves out further states, from −5.5 up.", "The electrons with a U may settle in several states, and this is the lowest that a search found in this cell. The orbitals with a U have less symmetry than the starting structure, and the atoms were free to follow."]}}